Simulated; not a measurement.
{"formula": "OsPS", "space_group": "P2_1/c", "property": "refractive index and optical absorption", "method": {"name": "r²SCAN by independent particles, moved to HSE06's gap, without excitons, local fields, phonons or spin–orbit coupling", "program": "dft", "known_error": "In our tests on 54 crystals with direct gaps over 1.2 eV, it missed the refractive index measured below the gap by 3% on average, while Abbe numbers were about a quarter too high, and absorption near the edge was often only half the measured."}, "notes": ["If p, d or f levels of Os form a band edge, spin–orbit coupling mixes them, which can brighten a weak or forbidden transition, though not one that parity forbids, and can shrink the spread between polarisations.", "The onsets share the error of HSE06's gap. In our tests on 13 compounds of Ru, Rh or Os without moments, to which it gave under 2.3 eV, HSE06's gap was always wider than the measured one, by 0.35 eV on average.", "Coordinates of k are in the reciprocal axes of the conventional cell."], "caution": "Some of these results are doubtful; see the notes after them.", "structure": {"cell": {"a": 5.775, "b": 5.779, "c": 5.84, "beta": 110.77}, "sites": [["Os", "4e", 0.2267, 0.0027, 0.2078], ["P", "4e", 0.3496, 0.1229, 0.626], ["S", "4e", 0.1632, 0.6225, 0.309]], "relaxed_in": "r²SCAN", "starting_structure": "a calculated one from the Materials Project"}, "values": {"refractive_index_at_long_wavelengths": 3.68, "electronic_permittivity": 13.6, "refractive_index_at_589_nm": 4.58, "refractive_index_at_589_nm_by_polarisation": {"at 7° from a": 4.11, "nearly perpendicular to the ab plane": 4.53, "along b": 5.06}, "birefringence_at_long_wavelengths": 0.097, "birefringence_at_589_nm": 0.949, "abbe_number": null, "onset_of_direct_absorption_at_1_per_μm_eV": 2.05, "onset_above_band_gap_eV": 0.39, "onset_of_direct_absorption_at_10_per_μm_eV": 2.17, "direct_absorption_at_589_nm_per_μm": 6.1, "efficiency_of_an_ideal_solar_cell_0.5_μm_thick_by_direct_absorption_percent": 16.7}, "ground_state": {"method": "r²SCAN", "program": "dft", "energy_above_hull_meV_per_atom": 74, "magnetic_order": "none"}, "notes_on_the_results": {"notes": ["Every transition is moved up by 0.62 eV, which makes the least direct gap 2.05 eV, as in HSE06. The band gap in HSE06 is 1.67 eV, and without phonons nothing is absorbed between the two.", "The transition across r²SCAN's least direct gap, at a point near k = (0.05, 0.35, 0.12), is weak: its Kane energy 2|p|²/m is 0.44 eV, as a mean over polarisations. The first transition at that point whose mean Kane energy is 1 eV or more lies 1.76 eV higher.", "Some polarisation reaches 1 per μm at 2.05 eV, and at 2.26 eV all of them do, a spread of 0.21 eV. The first polarisation lies along b and the last along a, 90° apart.", "Up to 9 eV, the mean ε₂, smoothed, has a peak of 23 at 5.5 eV.", "Light of 589 nm lies above the direct gap, so the index there is the real part of a complex one, which we haven't tested and which can change fast with the wavelength. The mean index rises by 0.0123 from 656 to 486 nm, for an Abbe number of 291.1, which doesn't count, since the crystal absorbs at or near those wavelengths.", "Sunlight (AM1.5G) offers 23.5 mA/cm² above the band gap of 1.67 eV, of which a film 500 nm thick on a mirror, with no reflection at its front, absorbs 13.4 by direct transitions. With only the radiative loss of a perfect absorber with that gap, a film's efficiency would be 16.7%. With so indirect a gap a real film also absorbs with a phonon's help, as silicon does, and could be far more efficient.", "Spin–orbit coupling, which is left out, narrows the least direct gap by 0.08 eV, and may move the onsets by as much.", "The remaining notes are on the crystal's structure and ground state.", "The crystal lies 74 meV per atom above another structure of this formula, one from our own calculations in space group P2_1/c too but with its atoms arranged differently.", "At its size, the gap in r²SCAN is typically 20 to 40% too narrow, by our tests, and can be under half the real one."]}, "run_times": {"this_property": ["HSE06 single point with band energies (12 atoms, 90 k-points, bands at 8 k-points): 28 s on 16 vCPUs (AMD EPYC).", "r²SCAN single point with independent-particle optics, 2 runs (12 atoms, 96 k-points): 12 s (1 k-point for the optics, 37 empty bands) and 5.1 min (59 empty bands) on 4 vCPUs (AMD EPYC).", "Together these used 29 vCPU-minutes."]}}